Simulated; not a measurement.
{"formula": "CdAl4O7", "space_group": "C2/c", "property": "lattice thermal conductivity", "of": {"temperature_K": 300}, "method": {"name": "the phonons' Boltzmann equation with three-phonon, four-phonon and isotope scattering, and wave-like tunnelling between branches, on forces from r²SCAN", "program": "The DFT code, phono3py 4.13 and FourPhonon 1.3, with our own scripts for the force constants", "known_error": "In our test of r²SCAN near 300 K on 44 crystals that are bonded in three dimensions, it lay typically 13% above single crystals' measured values and 50% above polycrystals', and one in ten was off by a factor of 2."}, "notes": ["The crystal is taken as perfectly ordered, and any mixing of its elements on one kind of site, as in a solid solution, would usually lower the conductivity, and greatly if their masses differ widely.", "The conductivity is a mean over directions, for the perfect lattice as it is at 0 K, whether or not that survives to this temperature.", "The force constants were fitted to the forces in 70 randomly displaced supercells, with Born charges found by perturbation theory with r²SCAN.", "The strongest bonds set the cubic forces' share, which says little of a loosely held atom.", "The carriers' medians are weighted by the heat that each mode carries, and that of the free path needn't be the product of the other two. These medians follow whichever modes still carry the heat, so more scattering can raise them.", "Branches are counted from the lowest at each wavevector.", "The phonons' mesh has 270 wavevectors, and a listed mode's share of the heat is that of all its equivalent wavevectors together. The modes nearest Γ also stand for the longer waves that the mesh misses, so their shares, and those of the lowest frequencies, depend on the mesh.", "Tunnelling between branches is in the conductivity, and is left out of the shares of the heat and of the medians.", "An element's sites are numbered in the order in which the structure lists them.", "Wavevectors q are in the reciprocal axes of the conventional cell.", "The remaining notes are on the crystal's structure and ground state.", "The gap in r²SCAN is typically 20 to 30% too narrow, by our tests."], "structure": {"cell": {"a": 12.629, "b": 8.854, "c": 5.417, "beta": 105.39}, "sites": [["Cd", "4e", 0, 0.2101, 0.25], ["Al", "8f", 0.1226, 0.4383, 0.7388], ["Al", "8f", 0.1578, 0.0835, 0.8159], ["O", "4e", 0, 0.4712, 0.25], ["O", "8f", 0.1144, 0.0652, 0.0963], ["O", "8f", 0.1162, 0.2504, 0.648], ["O", "8f", 0.1962, 0.4461, 0.0715]], "relaxed_in": "r²SCAN", "starting_structure": "a calculated one from the Materials Project"}, "values": {"conductivity_W_per_m_K": 8.4, "conductivity_by_axis_W_per_m_K": {"a": 7.6, "b": 7.4, "c": 9.8}, "principal_conductivities_W_per_m_K": [7.4, 7.5, 10], "isotopically_pure_conductivity_W_per_m_K": 8.5, "conductivity_in_100_nm_grains_W_per_m_K": 5.2, "conductivity_by_axis_within_one_100_nm_grain_W_per_m_K": {"a": 4.7, "b": 3.9, "c": 7.0}, "frequency_below_which_heat_is_carried_in_100_nm_grains_cm-1": {"50%": 109, "90%": 373}, "percent_of_heat_by_the_lowest_three_branches_in_100_nm_grains": 46, "lattice_thermal_diffusivity_mm2_per_s": 3.7, "isochoric_heat_capacity_MJ_per_m3_K": 2.28, "heat_carriers": {"median_free_path_nm": 49, "median_speed_km_per_s": 3.2, "median_lifetime_ps": 14, "percent_of_heat_capacity_that_carries_half_the_heat": 0.66}, "frequency_below_which_heat_is_carried_cm-1": {"50%": 65, "90%": 304}, "percent_of_heat_by_frequency_cm-1": {"0 to 50": 33, "50 to 100": 35, "100 to 150": 5, "150 to 200": 7, "200 to 250": 5, "250 to 300": 4, "300 to 350": 3, "350 to 400": 2, "400 to 450": 1, "over 450": 4}, "percent_of_heat_by_branch": {"1": 17, "2": 37, "3": 13, "4": 1, "5": 1, "6": 1, "7 to 72": 30}, "modes_that_carry_the_most_heat": [{"branch": 2, "at": "q = (0, 1/5, 0)", "equivalent_wavevectors": 2, "frequency_cm-1": 31, "speed_km_per_s": 4.1, "lifetime_ps": 150, "percent_of_heat": 6.1}, {"branch": 2, "at": "q = (0, 0, 1/9)", "equivalent_wavevectors": 2, "frequency_cm-1": 29, "speed_km_per_s": 4.1, "lifetime_ps": 160, "percent_of_heat": 5.5}, {"branch": 2, "at": "q = (1/3, 0, 0)", "equivalent_wavevectors": 2, "frequency_cm-1": 31, "speed_km_per_s": 3.5, "lifetime_ps": 130, "percent_of_heat": 4.8}, {"branch": 3, "at": "q = (0, 1/5, 0)", "equivalent_wavevectors": 2, "frequency_cm-1": 58, "speed_km_per_s": 7.5, "lifetime_ps": 26, "percent_of_heat": 3.5}, {"branch": 1, "at": "q = (0, 1/5, 0)", "equivalent_wavevectors": 2, "frequency_cm-1": 20, "speed_km_per_s": 2.5, "lifetime_ps": 180, "percent_of_heat": 2.8}, {"branch": 1, "at": "q = (1/3, 0, −1/9)", "equivalent_wavevectors": 2, "frequency_cm-1": 29, "speed_km_per_s": 3.0, "lifetime_ps": 120, "percent_of_heat": 2.8}, {"branch": 2, "at": "q = (1/3, 1/5, 0)", "equivalent_wavevectors": 4, "frequency_cm-1": 45, "speed_km_per_s": 3.6, "lifetime_ps": 43, "percent_of_heat": 2.5}, {"branch": 3, "at": "q = (1/3, 0, 0)", "equivalent_wavevectors": 2, "frequency_cm-1": 65, "speed_km_per_s": 6.4, "lifetime_ps": 18, "percent_of_heat": 2.1}], "heat_capacity_weighted_anharmonic_linewidth_percent_of_frequency": 1.2, "cubic_forces_at_classical_thermal_displacements_percent_of_harmonic": 14, "four_phonon_percent_of_heat_carrying_phonons_scattering": 5, "tunnelling_percent_of_conductivity": 7}, "ground_state": {"method": "r²SCAN", "program": "dft", "energy_above_hull_meV_per_atom": 20, "magnetic_order": "none"}, "notes_on_the_results": {"notes": ["The direction of the lowest principal value lies along b.", "The conductivity would be 5% higher without four-phonon scattering, and 2% lower in the relaxation-time approximation.", "Our own correction for the longest sound waves, which phono3py's mesh samples poorly, gives 16% of the conductivity.", "The grains' walls are taken to scatter every phonon. The conductivity in grains includes 0.59 W/(m K) of tunnelling, which was calculated again with the walls' scattering added to the modes' widths. The values by axis within one grain include tunnelling.", "Tunnelling isn't calculated again for the mean values without four-phonon scattering and with one isotope of each element, but is held at 0.59 W/(m K).", "By the fitted force constants, the lowest optical mode at Γ is 94 cm⁻¹, with 74% of its kinetic energy on Cd and 20% on O (11% on O3); and the lowest mode of the waves that double the cell, at the zone-boundary point q = (1, 0, 0), is 56 cm⁻¹, moving the atoms mostly along a, with 51% of its kinetic energy on Cd, 26% on O (11% on O2 and 11% on O4) and 22% on Al (15% on Al2). A mode can be low because its atoms are heavy, so these shares needn't show which atom is held most loosely.", "A separate calculation of its harmonic spectrum, by frozen waves, found no imaginary mode at its own wavevectors."]}, "run_times": {"this_property": ["Drawing of randomly displaced supercells: 3 s on 4 vCPUs (AMD EPYC).", "r²SCAN single point, 66 runs: from 8 s (120 atoms, 2 k-points) to 24 s (120 atoms, 2×2×2 k-mesh) on 16 vCPUs (AMD EPYC), summing to 13 min.", "r²SCAN single point, 8 runs: from 15 s (72 atoms, 4 k-points) to 23 s (96 atoms, 2 k-points) on 4 vCPUs (AMD EPYC), summing to 2.3 min.", "r²SCAN DFPT permittivity and Born charges with their ground state (24 atoms, 36 k-points, further k-points of its own for the field's response): 25 s on 16 vCPUs (AMD EPYC).", "phono3py and FourPhonon, phonon Boltzmann transport with three-phonon scattering and randomly sampled four-phonon processes, after a fit of force constants to given forces (24 atoms, 270 three-phonon q-points): 9.1 min on 16 vCPUs (AMD EPYC).", "Together these used 6.1 vCPU-hours."]}}